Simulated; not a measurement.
{"material": "amorphous Zn₆₉W₁₇Ga₁₄ oxide", "nominal_atomic_percent": {"Ga": 5.81, "O": 58.51, "W": 7.05, "Zn": 28.63}, "how_its_cells_were_made": "The learned potential PET-MAD-S 1.6 cooled 6 melts of about 101 atoms (starting temperature 2200 to 2500 K) at 47 to 56 K/ps, with its pressure corrected to DFT's, to 45% of their starting temperature, and then to 300 K in a few ps. VASP, in r²SCAN+rVV10 without spin, then relaxed each glass's atoms and volume at 0 K. Springs kept the hot anions from pairing. So fast a quench leaves more disorder than a real glass has, and the composition may really crystallise or unmix.", "cell": "Number 3 of 6. One cell's values scatter about the glass's.", "atoms_in_the_cell": {"Ga": 6, "O": 58, "W": 7, "Zn": 28}, "structure": {"method": "A learned potential's quench, last relaxed in r²SCAN+rVV10 by our DFT code.", "cubic_cell_side_angstrom": 10.821, "positions_angstrom": {"Ga": [[1.69, 6.56, 5.46], [7.78, 5.09, 2.49], [8.94, 2.22, 1.8], [4.28, 1.98, 9.04], [3.96, 8.78, 6.56], [3.41, 0.81, 6.26]], "O": [[2.92, 7.9, 5.34], [7.12, 5.32, 7.82], [2.72, 5.05, 5.13], [9.17, 5.1, 3.84], [3.36, 2.13, 5.04], [4.49, 0.72, 7.74], [9.38, 10.57, 6.6], [2.56, 2.33, 9.57], [6.83, 9.59, 1.21], [4.09, 7.1, 0.85], [2.71, 5.39, 9.76], [7.16, 10.42, 8.23], [8.96, 8.36, 3.91], [9.63, 6.47, 6.46], [10.48, 1.32, 1.54], [0.54, 6.01, 1.33], [7.6, 2.65, 8.73], [0.29, 7.05, 4.42], [1.52, 7.67, 10.08], [1.38, 6.51, 7.34], [6.3, 4.29, 3.3], [10.79, 10.39, 4.2], [10.59, 4.48, 8.27], [2.15, 3.49, 7.29], [4.42, 6.38, 3.44], [6.12, 4.88, 10.79], [8.45, 3.66, 6.31], [9.17, 10.61, 9.74], [1.89, 0.01, 6.85], [8.7, 4.01, 1.31], [8.49, 2.13, 3.56], [1.37, 10.68, 10.48], [4.38, 10.23, 5.47], [7.67, 1.58, 0.66], [0.43, 3.2, 10.48], [8.39, 8.09, 8.17], [10.04, 8.89, 1.38], [9.28, 6.19, 10.14], [0.06, 1.74, 7.98], [4.15, 6.28, 7.96], [7.34, 6.64, 5.06], [0.34, 2.3, 4.81], [5.05, 3.56, 8.28], [7.49, 6.73, 1.8], [6.2, 7.79, 10.2], [5.46, 1.59, 10.39], [7.12, 10.7, 4.92], [5.69, 8.28, 6.83], [0.09, 9.12, 8.32], [4.99, 8.8, 2.72], [5.28, 4.73, 5.77], [2.02, 8.5, 2.26], [4.21, 9.8, 0.22], [6.28, 2.23, 6.15], [3.65, 3.74, 2.91], [2.3, 0.96, 2.09], [5.44, 1.06, 2.99], [3.12, 8.66, 8.24]], "W": [[9.1, 6.7, 4.8], [6.97, 3.51, 7.3], [0.88, 3.14, 8.63], [2.45, 6.91, 8.71], [9.25, 9.66, 8.17], [4.64, 4.76, 3.97], [5.24, 8.51, 0.85]], "Zn": [[4.68, 5.11, 9.64], [1.78, 10.21, 8.67], [1.59, 1.77, 0.41], [10.32, 4.72, 0.39], [3.75, 4.52, 7.04], [9.49, 3.25, 4.76], [5.63, 10.09, 3.93], [2.4, 9.99, 1.14], [0.65, 1.07, 3.21], [6.72, 3.15, 10.78], [10.53, 7.41, 0.23], [3.38, 8.13, 3.53], [9.16, 5.91, 8.24], [6.43, 8.63, 8.53], [7.43, 6.27, 10.66], [6.08, 6.45, 6.57], [1.84, 3.33, 5.29], [7.38, 0.83, 9.66], [8.92, 10.27, 4.64], [6.01, 0.64, 1.22], [0.29, 0.63, 6.03], [6.75, 1.81, 4.26], [8.24, 8.51, 2.0], [2.24, 6.69, 1.09], [10.38, 10.54, 0.42], [6.2, 0.2, 6.67], [3.66, 1.77, 3.15], [0.29, 8.69, 3.19]]}}, "density": {"method": "The volume that VASP's r²SCAN+rVV10 gave after the learned potential's quench.", "known_error": "It was 4% from the measured density (root mean square) in 45 oxide glasses and dense films.", "g_per_cm3": 5.85}, "thermal_conductivity": {"method": "Calculated by the harmonic theory of Allen and Feldman, in r²SCAN+rVV10 without spin, by our plane-wave PAW DFT code. That relaxed the cell's atoms again at its volume, to 0.003 eV/Å, and found its force constants by perturbation theory, at 500 eV and Γ. They were interpolated to 4×4×4 wavevectors, with the long-ranged forces of the Born charges. A mode's diffusivity sums its couplings to the others by the heat flux, and we gave that sum's delta function a Gaussian's standard deviation of 0.98 meV, which is four spacings of the lower half of the modes. The modes have Bose–Einstein statistics, and the structure is frozen at every temperature. Anharmonicity, the long free paths of sound waves, any electrons' heat and a film's interfaces are left out.", "known_error": "It usually reads low, and it failed its check on films. For about 55 bulk oxide glasses at room temperature, it gave a median 0.8 of the measured value, and 0.65 to 1.1 for eight in ten. About a quarter of those were measured as diffusivities, which we multiplied by our own heat capacities. For 19 oxide and nitride films the median was 0.8 too, but that range was 0.5 to 1.6, and it predicted the changes between one laboratory's films no better than assuming none. In–Zn and In–Ga–Zn oxides read 0.45 to 0.75, and no oxide of Hf or Zr could be checked. Other temperatures are nearly unchecked, and the cold values can be much lower still, as Si₃N₄'s was at 100 K.", "at_300_k_w_per_m_k": 0.631, "along_x_y_and_z_at_300_k_w_per_m_k": [0.638, 0.6, 0.656], "by_temperature_w_per_m_k": {"100 K": 0.391, "150 K": 0.491, "200 K": 0.556, "250 K": 0.6, "300 K": 0.631, "400 K": 0.67, "500 K": 0.691, "600 K": 0.704}}, "dielectric_response": {"method": "Perturbation theory in r²SCAN+rVV10 by our DFT code, on a shifted 2×2×2 mesh, with the ions' part from the harmonic modes at Γ. One soft mode can dominate that part in a cell.", "known_error": "These weren't themselves checked against measurements. In 356 oxide cells both constants were a median 2% above those of a method in VASP, whose static constant erred by about 25% against measured oxides. That one was 1.6 to 1.8 times too high for five of nine films with much La or Zr, and only 0.4 to 0.6 of the four highest measured constants, those of Nb₂O₅, SrTa₂O₆, LaLuO₃ and a bismuth borate.", "electronic_dielectric_constant": 3.86, "static_dielectric_constant": 12.7, "mean_born_charges_e": {"Ga": 2.92, "O": -1.96, "W": 5.11, "Zn": 2.17}}, "run_times": ["r²SCAN+rVV10 relaxation, perturbation theory with a field and Allen–Feldman sums in our DFT code (99 atoms): 734 s on 16 vCPUs (Intel Xeon)."]}